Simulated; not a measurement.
{"conductor": "RhAl (CsCl type)", "boundary": "Σ19 (331)[1-10] symmetric tilt boundary", "disorientation_deg": 26.5, "series": ["The resistance of grain boundaries in RhAl (CsCl type): symmetric tilt about [1-10]", "The resistance of the Σ19 (331)[1-10] symmetric tilt boundary in cubic conductors"], "method": "Landauer transmission at zero bias between two semi-infinite perfect crystals, from plane-wave PAW DFT in our DFT code, in r²SCAN, PBEsol and LAK (the meta-GGA of Lebeda, Aschebrock and Kümmel), all on one structure. The junction's potential comes from a slab of 142 atoms, with about 15 Å or more of each crystal, k-points that span 38 Å or more, a Gaussian smearing of 0.1 eV and no search for lower electronic states. The program then solved that slab again with Fermi–Dirac occupations at 300 K, on k-points that it chose for an error of 1% in the resistance (253 inequivalent ones in r²SCAN, where the table of runs counts the first run's). Each crystal's potential comes from a bulk run of its own. The plane waves fade out smoothly around 450 eV in r²SCAN, 360 eV in PBEsol and 570 eV in LAK. The conductance per area, G, is averaged over the electrons' energies at 300 K, with the atoms at rest, and is summed over 895 inequivalent k-points in r²SCAN, which the program refined. With G₁ and G₂ the perfect crystals' ballistic conductances, the specific resistance is 1/G − (1/G₁ + 1/G₂)/2, a formula that takes the arriving electrons' directions to be randomised. 1 fΩ m² is 10⁻¹⁵ Ω m².", "structure_found_by": "The clean boundary is flat, ordered and at 0 K. 782 trials on interatomic potentials, ranked by the learned potential PET-MAD, proposed its forms, at the crystal's own composition. r²SCAN relaxed the best in a periodic bicrystal, whose boundaries are about 13 Å apart, and this is the lowest that ended soundly, or the simplest that ties with it. It was then set between two perfect crystals at r²SCAN's lattice, which were held at the offset of that bicrystal's grains, and r²SCAN relaxed the 19 Å between them again, in a slab with about 7 Å or more of each.", "tests": "On 15 ordered grain boundaries in 11 conductors, 25 Å of each crystal in the slab changed the resistance by at most 0.5%. Relaxing a region about 10 Å thicker around each of those boundaries changed its resistance by at most 2%. As a second code, SIESTA with TBtrans repeated 200 of our smaller ordered boundaries in PBEsol, on the same structures and by the same formula. Of those, 95 had a guest, and 183 were drawn at random. It gave no result on 2 more. Our DFT code's whole resistance differed from SIESTA's by a median 1.3%, and by at most 20%.", "lab_check": "We found no usable measurement of the resistance of a boundary or fault in such a compound. On elemental metals' clean boundaries this method missed its lab check, as in earlier studies, since real polycrystals resisted up to several times as much.", "results": {"r²SCAN": {"specific_resistance_fOhm_m2": 3.81, "conductance_per_fOhm_m2": 0.1614, "perfect_crystal's_ballistic_conductance_per_fOhm_m2": 0.418, "percent_of_channels_reflected": 61.4, "program's_estimate_of_the_k_sum's_error_in_the_conductance_percent": 0.7}, "PBEsol": {"specific_resistance_fOhm_m2": 3.61, "conductance_per_fOhm_m2": 0.1682, "perfect_crystal's_ballistic_conductance_per_fOhm_m2": 0.428, "percent_of_channels_reflected": 60.7, "program's_estimate_of_the_k_sum's_error_in_the_conductance_percent": 0.7}, "LAK": {"specific_resistance_fOhm_m2": 4.2, "conductance_per_fOhm_m2": 0.1498, "perfect_crystal's_ballistic_conductance_per_fOhm_m2": 0.403, "percent_of_channels_reflected": 62.9, "program's_estimate_of_the_k_sum's_error_in_the_conductance_percent": 0.7}}, "range_across_methods_as_percent_of_their_mean": 15.3, "resistivity_that_one_such_boundary_across_a_line_every_10_nm_would_add_uOhm_cm": {"r²SCAN": 38.1, "PBEsol": 36.1, "LAK": 42.0}, "copper_calculated_likewise": {"boundary": "Σ5 (210)[001] symmetric tilt boundary", "specific_resistance_fOhm_m2": {"r²SCAN": 0.142, "PBEsol": 0.14, "LAK": 0.146}, "this_boundary's_over_that": {"r²SCAN": 27, "PBEsol": 26, "LAK": 29}}, "the_boundary": {"about": "In r²SCAN, for the clean boundary in the periodic bicrystal. A bond joins unlike atoms within 3.22 Å. An atom is disturbed if its neighbours lie, as a root mean square, over a tenth of the shortest bond from their places in either grain.", "lattice_constants_A": [2.979, 2.979, 2.979], "energy_J_m2": 1.696, "excess_volume_A3_per_A2": 0.45, "repeat's_area_A2": 38.7, "the_boundary's_plane_is": "no mirror or glide plane", "disturbed_atoms_per_nm2": 33.6, "net_bonds_missing_per_nm2": 15.5, "shortest_distances_A": {"bicrystal": {"Al–Al": 2.69, "Al–Rh": 2.35, "Rh–Rh": 2.75}, "bulk": {"Al–Al": 2.98, "Al–Rh": 2.58, "Rh–Rh": 2.98}}}, "its_electrons": {"method": "r²SCAN", "percent_reflected_at_0.15_eV_below_the_Fermi_level_at_it_and_0.15_eV_above": [63, 61, 66], "least_and_most_Bader_charge_e": {"between_the_crystals": {"Rh": [-2.78, -1.75], "Al": [1.7, 2.16]}, "in_the_lower_crystal": {"Rh": -2.15, "Al": 2.15}}}, "structure": {"repeat_in_the_plane_A": [[4.2123, 0.0, 0.0], [2.1061, 9.1805, 0.0]], "lower_crystal": {"fills_the_heights_below_A": 3.154, "vectors_A": [[4.2123, 0.0, 0.0], [-2.1061, 9.1805, 0.0], [0.0, -2.8991, 0.6833]], "atoms_A": [["Rh", 3.159, 7.038, 4.008], ["Al", 3.159, 6.072, 6.4]]}, "atoms_between_A": [["Rh", 1.053, 0.757, 3.326], ["Al", 5.265, 8.489, 3.659], ["Rh", 3.159, 7.039, 4.003], ["Al", 5.265, 5.59, 4.342], ["Rh", 3.159, 4.14, 4.694], ["Al", 1.053, 2.69, 5.035], ["Rh", 3.159, 1.24, 5.362], ["Al", 3.159, 8.969, 5.727], ["Rh", 5.265, 7.519, 6.038], ["Al", 3.159, 6.083, 6.391], ["Rh", 5.265, 4.633, 6.734], ["Al", 3.159, 3.18, 7.102], ["Rh", 1.053, 1.728, 7.396], ["Al", 3.159, 0.269, 7.761], ["Rh", 3.159, 7.991, 8.076], ["Al", 5.265, 6.563, 8.466], ["Rh", 3.159, 5.148, 8.777], ["Al", 1.053, 3.681, 9.148], ["Rh", 3.159, 2.192, 9.421], ["Al", 1.053, 0.714, 9.825], ["Rh", 5.265, 8.477, 10.084], ["Al", 3.159, 7.241, 10.841], ["Rh", 5.265, 5.73, 10.908], ["Al", 3.159, 4.257, 11.054], ["Rh", 1.053, 2.653, 11.355], ["Al", 3.159, 1.021, 11.783], ["Rh", 3.159, 3.06, 13.083], ["Al", 5.265, 7.54, 13.115], ["Al", 1.053, 4.475, 13.11], ["Rh", 3.159, 6.033, 13.149], ["Rh", 3.159, 8.922, 13.978], ["Al", 3.159, 1.096, 14.478], ["Rh", 1.053, 2.606, 14.854], ["Al", 3.159, 4.141, 15.179], ["Rh", 5.265, 5.585, 15.371], ["Al", 3.159, 7.028, 15.568], ["Rh", 5.265, 8.402, 16.093], ["Al", 1.053, 0.655, 16.398], ["Rh", 3.159, 2.134, 16.84], ["Al", 1.053, 3.6, 17.102], ["Rh", 3.159, 5.074, 17.468], ["Al", 5.265, 6.5, 17.77], ["Rh", 3.159, 7.931, 18.129], ["Al", 3.159, 0.196, 18.457], ["Rh", 1.053, 1.653, 18.838], ["Al", 3.159, 3.111, 19.158], ["Rh", 1.053, 4.565, 19.501], ["Al", 3.159, 6.017, 19.845], ["Rh", 5.265, 7.456, 20.185], ["Al", 3.159, 8.908, 20.513], ["Rh", 3.159, 1.173, 20.869], ["Al", 1.053, 2.622, 21.206], ["Rh", 3.159, 4.077, 21.544], ["Al", 5.265, 5.524, 21.894]], "upper_crystal": {"fills_the_heights_above_A": 22.058, "vectors_A": [[-4.2123, 0.0, 0.0], [2.1061, -9.1805, 0.0], [0.0, 2.8991, 0.6833]], "atoms_A": [["Rh", 3.159, 2.142, 16.763], ["Al", 3.159, 3.109, 19.154]]}}, "run_times": ["r²SCAN relaxation between two leads, in our DFT code (94 atoms): 10 s on one H200.", "r²SCAN transmission in our DFT code (142 atoms): 396 s on one H200.", "PBEsol transmission in our DFT code (142 atoms): 283 s on one H200.", "LAK transmission in our DFT code (142 atoms): 524 s on one H200."]}